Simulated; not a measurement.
{"formula": "MnCo4Ga5", "space_group": "P4/mmm", "property": "orbital make-up of the electronic states", "method": {"name": "r²SCAN, with Löwdin's projections of the states", "program": "our DFT code", "known_error": "In our tests on 61 crystals, our DFT code and VASP agreed within 0.05 eV on a centre and 1 point on a share nine times in ten, but another choice of orbitals often changes a share by 10 to 60% of itself, and typically moves a centre by 0.1 eV, or by 0.3 for an early metal's d and 0.7 for a metal's p."}, "notes": ["Our DFT code projects the states on free atoms' orbitals, made orthogonal by Löwdin's method, and our own script averages over energy, so counts and shares are approximate.", "A shell's centre is the mean energy of the middle 80% of its filled states, over all its element's atoms, and its marks are the means around their 10% and 90% points. Its count includes its share of the bonds, so a formally empty shell has one too.", "Energies are from the Fermi level, and states are counted down to −12 eV, or −17 for Ga 4s and Ga 4p. A shell may have gaps between its marks, so its centre is a mean and needn't be a level. Weight in a distant band can pull a mark far out, and the centre too.", "Densities of states are of both spins, and are converged to about 5%, except beside narrow peaks and in dips. Those at the Fermi level are averaged over about 0.1 eV, so beside a steep edge they take in its tail.", "The rest of the states lies in shells that aren't named, such as most elements' outer s, or in no orbital, as between the atoms. Most metals' empty p shells aren't projected on, so their neighbours' counts and shares take in part of that weight.", "The remaining notes are on the crystal's structure and ground state.", "r²SCAN puts the magnetic metals Cr, Fe and Co too low in energy beside many of their compounds, so one that has been made can seem unstable, most of all where that element is among its competing phases.", "r²SCAN can give a metal moments that are too large, or that the real one lacks, and can choose the wrong order."], "structure": {"cell": {"a": 2.888, "c": 14.476}, "sites": [["Mn", "1a", 0, 0, 0], ["Co", "2g", 0, 0, 0.2092], ["Co", "2g", 0, 0, 0.4034], ["Ga", "1d", 0.5, 0.5, 0.5], ["Ga", "2h", 0.5, 0.5, 0.1142], ["Ga", "2h", 0.5, 0.5, 0.3069]], "relaxed_in": "r²SCAN", "starting_structure": "a calculated one from the Alexandria database"}, "values": {"filled_shells": {"Mn 3d": {"electrons_per_atom": 5.8, "centre_eV": -2.53, "lower_mark_eV": -4.5, "upper_mark_eV": -0.7}, "Co 3d": {"electrons_per_atom": 8.0, "centre_eV": -1.82, "lower_mark_eV": -3.9, "upper_mark_eV": -0.7}, "Ga 4s": {"electrons_per_atom": 1.1, "centre_eV": -7.74, "lower_mark_eV": -10.8, "upper_mark_eV": -4.2}, "Ga 4p": {"electrons_per_atom": 2.4, "centre_eV": -4.54, "lower_mark_eV": -9.1, "upper_mark_eV": -1.4}}, "states_at_the_fermi_level_per_eV_per_atom": 0.36, "mean_states_per_eV_per_atom_in_ranges_from_the_fermi_level": {"−1.5 to 0 eV": 1.15, "−0.3 to 0 eV": 0.44, "0 to 0.3 eV": 0.35, "0 to 1.5 eV": 0.47}, "shares_at_the_fermi_level_percent": {"Co 3d": 54, "Ga 4p": 20, "Mn 3d": 17, "Ga 4s": 2, "the rest": 7}, "states_at_the_fermi_level_per_eV_per_atom_of_its_element": {"Mn 3d": 0.62, "Co 3d": 0.48, "Ga 4s": 0.014, "Ga 4p": 0.14}}, "ground_state": {"method": "r²SCAN", "program": "our DFT code", "energy_above_hull_meV_per_atom": 33, "magnetic_order": "antiferromagnetic"}, "notes_on_the_results": {"notes": ["Within 1.5 eV of the Fermi level the density of states, per eV and atom and averaged over about 0.1 eV, is highest (1.96) at the lower end of that range. Within 1.5 eV of the Fermi level it is lowest (0.29) at +0.55 eV."]}, "run_times": {"this_property": ["Our DFT code, r²SCAN single point with density of states (20 atoms, 432 k-points, 1,587-point k-mesh for the density of states, spin-polarised): 2.0 min on 16 vCPUs (AMD EPYC)."]}}